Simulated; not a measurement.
{"material": "amorphous SiO₂/largely crystalline HfO₂ with an oxide layer of 75% Al and 25% Ge", "family": "dipole layers between amorphous silica and largely crystalline hafnia", "design": {"dopant": "Ge", "codopant": "Al", "share": 75}, "added_cations_1e14_per_cm2": {"Al": 5.44, "Ge": 1.81}, "method": "Learned potentials made this structure. NEP89 quenched the two films, and PET-MAD relaxed them, and then, with every mass set to 25 u, melted the middle of the stack at 5000 K, held it at 3200 K for 4.5 ps, cooled it to 1400 K in 9 ps and then to 100 K, and relaxed it. r²SCAN at 500 eV (PAW, Γ point, dipole correction) then relaxed it for up to 12 steps, towards 0.12 eV/Å. Atoms tagged 0 stayed where the potentials put them, and those tagged 2 moved as one body. The undoped stacks' and crystalline oxides' values were calculated beforehand in the DFT code, with the same PAW files. A threshold shift is the vacuum step of a blank, which is the same stack with a layer of HfO₂, less this stack's.", "check_against_measurements": "This method missed its check: for six elements, differences between mean shifts were 0.32 V off, where 0.25 was allowed and predicting no change gives 0.44. That supports a large change's direction, and not its size. The other quantities are unchecked. Measured with Al alone, in other stacks: +40 mV for each 10¹⁴/cm² (Suarez-Segovia et al., IEEE Electron Device Letters), and +0.12 V for 0.56 nm of its oxide (Zheng et al., IEEE Transactions on Electron Devices, 2022). No measured shift was compared for Ge.", "limits": "There is no silicon channel, gate metal or fixed charge, and the layer was put at the interface by hand. The potentials have no explicit long-range electrostatics. PET-MAD's energies favour large dipoles more than r²SCAN's do, so it probably exaggerates differences between layers. The slab's free faces can set its gap. The melt's height is fixed by an assumed volume for each oxide, which the added thickness mostly repeats.", "note": "This is one small glass. Its step scatters from glass to glass by 0.6 to 1.2 V, depending on the layer, so only the mean of many is a prediction. A state's shares are as the DFT code divides it among the atoms, and another division would give other shares.", "zero_of_the_shifts": "The blank only adds HfO₂ to HfO₂, which should shift nothing, yet its vacuum step lies 0.26 ± 0.05 V from that of the stack with no layer, for an unknown cause. So the zero of these shifts is unsure by about that much, and those from the blank were mostly more negative than the measured ones.", "threshold_shift_of_all_cells_V": {"mean": 0.224, "standard_error": 0.083, "cells": 125, "mean_from_the_stack_with_no_layer": 0.476}, "r2SCAN": {"vacuum_step_hafnia_less_silica_eV": -2.077, "slab_gap_eV": 4.242, "highest_filled_state_shares": {"O": 0.93, "Si": 0.0, "Hf": 0.07, "Al": 0.0, "Ge": 0.0}, "lowest_empty_state_shares": {"O": 0.39, "Si": 0.0, "Hf": 0.6, "Al": 0.0, "Ge": 0.0}, "threshold_shift_V": 0.074, "largest_force_left_eV_per_angstrom": 0.082, "dopants": {"Al": {"effective_coordination_number": 4.2, "oxygen_bond_angstrom": 1.793, "share_of_its_oxygens_on_Si": 0.5, "share_of_its_oxygens_on_Hf": 0.68}, "Ge": {"effective_coordination_number": 3.99, "oxygen_bond_angstrom": 1.753, "share_of_its_oxygens_on_Si": 0.43, "share_of_its_oxygens_on_Hf": 0.29}}, "Si_O_Si_bridges": 40, "oxygens_on_one_Si": 17, "O_O_bonds": 0}, "structure_from_the_learned_potentials": {"cell_angstrom": [10.5, 10.5, 29.0], "elements": "O O Si O Si Si Si O O O O Si O O O O O O O Si O Si O Si O Si Si O O Si O Si O O O O O Si O O Si O Si Si O O Si O O O O Si Si O O O Si O Si O O O O O O O O Si O Si Si O Hf O O Hf O Hf O O Hf O Hf O O O O O Hf Hf O O Hf O O O O Hf O O Hf O O O O O O O Hf Hf O O O O Hf O Hf O Hf Hf O O Hf Hf Hf O O Hf O O Hf O Hf O O O O Hf O Hf O O O O O Al O Ge O Ge O Al O O O O O O O O Al Al Al Al O", "tags": "011100011011011010010101011011011011110001000101111110110001100010011101221111111222212112211211212112111122122121222221122211212222211122112121111111111111111111111", "positions_angstrom": [[1.367, 3.552, 9.067], [2.527, 8.805, 13.795], [6.856, 4.907, 9.657], [4.205, 5.034, 12.062], [2.68, 0.043, 7.272], [1.785, 3.06, 7.571], [7.221, 2.867, 5.956], [4.4, 10.148, 11.906], [8.94, 10.139, 10.944], [1.906, 1.447, 7.504], [6.561, 8.86, 11.275], [5.002, 8.649, 11.713], [5.672, 4.278, 8.659], [5.028, 10.477, 16.831], [5.147, 7.429, 12.761], [3.459, 10.0, 8.618], [5.702, 1.046, 13.504], [0.466, 3.497, 6.646], [2.461, 7.602, 8.598], [3.595, 0.74, 17.177], [6.526, 1.433, 5.555], [2.614, 7.724, 15.018], [8.234, 2.994, 7.308], [7.364, 10.09, 10.583], [9.153, 5.465, 6.578], [5.558, 5.896, 12.337], [8.042, 1.911, 14.307], [6.089, 9.77, 6.789], [6.538, 0.932, 10.994], [5.249, 1.041, 12.0], [8.081, 5.749, 8.896], [10.25, 9.181, 10.812], [10.055, 3.112, 11.075], [5.876, 3.805, 6.169], [2.197, 0.955, 13.266], [9.704, 7.654, 11.015], [6.261, 5.872, 10.844], [0.909, 3.886, 10.574], [10.291, 7.312, 7.891], [7.688, 7.738, 7.366], [4.943, 3.433, 7.479], [9.249, 2.392, 15.34], [8.811, 6.591, 7.699], [9.366, 3.856, 6.426], [3.839, 0.305, 6.124], [3.874, 8.102, 10.686], [5.399, 0.698, 6.521], [2.085, 3.497, 11.595], [0.64, 5.486, 10.702], [6.379, 5.3, 13.589], [3.599, 8.283, 16.159], [10.155, 6.275, 11.722], [8.647, 3.692, 11.68], [5.242, 8.067, 8.579], [7.547, 3.683, 10.493], [8.947, 5.249, 12.096], [3.756, 8.474, 9.15], [8.5, 3.417, 5.036], [6.584, 8.789, 7.956], [4.412, 2.404, 11.737], [0.408, 6.673, 13.103], [1.533, 9.385, 6.975], [3.312, 3.668, 7.269], [7.314, 9.8, 9.005], [8.372, 0.378, 13.849], [0.505, 9.265, 9.368], [5.182, 1.82, 7.711], [1.512, 10.003, 13.349], [8.124, 2.864, 12.999], [3.511, 3.628, 12.304], [1.046, 8.33, 8.154], [0.797, 9.61, 11.956], [8.522, 9.623, 22.429], [5.024, 0.558, 23.957], [7.058, 9.11, 18.082], [0.103, 0.86, 16.073], [10.496, 9.531, 18.418], [6.022, 2.96, 16.989], [8.559, 9.127, 20.178], [5.084, 9.309, 20.444], [10.296, 2.683, 19.673], [10.27, 5.49, 22.148], [1.518, 4.371, 22.433], [3.272, 0.235, 22.145], [3.27, 5.482, 22.139], [3.243, 10.188, 18.611], [10.272, 0.24, 22.137], [1.898, 0.6, 17.025], [1.234, 5.412, 18.402], [6.772, 6.958, 23.53], [1.52, 0.557, 23.958], [1.524, 9.443, 20.33], [5.482, 8.368, 16.809], [1.517, 2.999, 23.908], [1.361, 4.222, 20.007], [8.658, 1.389, 20.127], [5.017, 3.0, 23.912], [8.245, 5.085, 18.35], [3.27, 2.956, 21.951], [1.597, 1.646, 19.736], [6.863, 2.423, 19.972], [8.519, 5.81, 23.964], [4.05, 2.219, 17.871], [9.94, 6.472, 18.655], [1.858, 7.116, 19.328], [5.162, 1.455, 20.262], [10.27, 8.213, 21.951], [6.771, 8.212, 21.947], [6.654, 8.161, 19.793], [10.272, 6.96, 23.536], [5.021, 5.809, 23.953], [4.864, 7.614, 18.647], [10.272, 2.964, 21.95], [8.674, 4.023, 20.099], [3.272, 6.955, 23.526], [3.271, 8.208, 21.942], [10.273, 1.707, 23.531], [6.773, 0.239, 22.14], [6.772, 1.705, 23.535], [3.638, 2.57, 19.932], [6.775, 1.896, 15.407], [8.522, 0.557, 23.957], [1.521, 9.622, 22.429], [3.272, 1.705, 23.536], [10.448, 8.101, 19.782], [4.979, 4.389, 15.9], [8.521, 8.252, 23.903], [3.404, 8.505, 19.735], [5.02, 8.25, 23.901], [8.523, 2.999, 23.905], [5.021, 4.367, 22.432], [6.772, 5.486, 22.141], [8.522, 4.374, 22.435], [6.441, 9.445, 15.132], [8.852, 7.93, 14.586], [7.366, 6.428, 19.4], [1.523, 8.25, 23.902], [5.022, 9.621, 22.429], [4.768, 4.088, 20.367], [8.505, 0.052, 18.473], [1.523, 5.809, 23.959], [10.062, 1.446, 18.014], [6.766, 2.96, 21.954], [7.509, 4.391, 16.43], [10.164, 4.019, 17.785], [3.328, 4.813, 15.416], [3.802, 1.353, 15.514], [8.185, 9.495, 14.938], [6.45, 6.865, 16.134], [10.289, 6.899, 14.718], [1.135, 2.633, 15.492], [1.446, 0.118, 18.821], [1.086, 7.57, 15.682], [9.918, 5.339, 15.359], [7.06, 1.472, 18.106], [3.198, 3.574, 13.961], [2.277, 4.852, 16.847], [6.559, 3.907, 18.644], [3.124, 6.278, 14.554], [8.876, 10.23, 16.398], [10.278, 3.765, 15.943], [6.432, 5.357, 15.329], [2.518, 2.054, 14.538], [5.487, 0.54, 15.13], [0.434, 10.149, 14.572]]}, "structure_after_r2SCAN": {"cell_angstrom": [10.5, 10.5, 29.0], "elements": "O O Si O Si Si Si O O O O Si O O O O O O O Si O Si O Si O Si Si O O Si O Si O O O O O Si O O Si O Si Si O O Si O O O O Si Si O O O Si O Si O O O O O O O O Si O Si Si O Hf O O Hf O Hf O O Hf O Hf O O O O O Hf Hf O O Hf O O O O Hf O O Hf O O O O O O O Hf Hf O O O O Hf O Hf O Hf Hf O O Hf Hf Hf O O Hf O O Hf O Hf O O O O Hf O Hf O O O O O Al O Ge O Ge O Al O O O O O O O O Al Al Al Al O", "tags": "011100011011011010010101011011011011110001000101111110110001100010011101221111111222212112211211212112111122122121222221122211212222211122112121111111111111111111111", "positions_angstrom": [[1.367, 3.552, 9.067], [2.683, 8.77, 13.689], [6.864, 4.912, 9.65], [4.25, 5.071, 12.01], [2.68, 0.043, 7.272], [1.785, 3.06, 7.571], [7.221, 2.867, 5.956], [4.509, 10.189, 11.957], [8.99, 10.165, 10.931], [1.906, 1.447, 7.504], [6.624, 8.886, 11.285], [5.062, 8.681, 11.713], [5.672, 4.278, 8.659], [5.315, 10.477, 16.779], [5.21, 7.45, 12.746], [3.459, 10.0, 8.618], [5.878, 1.143, 13.463], [0.466, 3.497, 6.646], [2.461, 7.602, 8.598], [3.853, 0.689, 17.11], [6.526, 1.433, 5.555], [2.839, 7.731, 14.944], [8.234, 2.994, 7.308], [7.417, 10.108, 10.569], [9.153, 5.465, 6.578], [5.608, 5.923, 12.302], [8.282, 1.91, 14.272], [6.089, 9.77, 6.789], [6.606, 0.965, 10.943], [5.353, 1.086, 11.982], [8.081, 5.749, 8.896], [10.296, 9.206, 10.825], [10.106, 3.155, 11.073], [5.876, 3.805, 6.169], [2.34, 0.937, 13.244], [9.756, 7.688, 11.076], [6.284, 5.914, 10.804], [0.96, 3.917, 10.572], [10.291, 7.312, 7.891], [7.688, 7.738, 7.366], [4.943, 3.433, 7.479], [9.512, 2.383, 15.281], [8.811, 6.591, 7.699], [9.366, 3.856, 6.426], [3.839, 0.305, 6.124], [3.897, 8.175, 10.702], [5.399, 0.698, 6.521], [2.142, 3.527, 11.59], [0.692, 5.517, 10.668], [6.449, 5.284, 13.516], [3.844, 8.359, 16.036], [10.241, 6.297, 11.723], [8.707, 3.743, 11.674], [5.242, 8.067, 8.579], [7.57, 3.716, 10.521], [9.013, 5.295, 12.094], [3.756, 8.474, 9.15], [8.5, 3.417, 5.036], [6.584, 8.789, 7.956], [4.483, 2.425, 11.694], [0.569, 6.623, 13.078], [1.533, 9.385, 6.975], [3.312, 3.668, 7.269], [7.314, 9.8, 9.005], [8.608, 0.388, 13.785], [0.505, 9.265, 9.368], [5.182, 1.82, 7.711], [1.657, 9.983, 13.308], [8.258, 2.904, 13.006], [3.59, 3.653, 12.258], [1.046, 8.33, 8.154], [0.873, 9.637, 11.942], [8.826, 9.485, 22.373], [5.328, 0.421, 23.9], [7.325, 9.04, 18.015], [0.348, 0.842, 16.048], [10.773, 9.463, 18.364], [6.268, 2.919, 16.936], [8.84, 9.017, 20.116], [5.364, 9.18, 20.39], [10.557, 2.584, 19.637], [10.574, 5.353, 22.092], [1.822, 4.234, 22.377], [3.576, 0.097, 22.089], [3.574, 5.344, 22.082], [3.525, 10.111, 18.542], [10.576, 0.102, 22.081], [2.155, 0.55, 16.989], [1.498, 5.323, 18.384], [7.076, 6.82, 23.474], [1.824, 0.419, 23.902], [1.821, 9.348, 20.268], [5.727, 8.362, 16.72], [1.821, 2.861, 23.851], [1.651, 4.116, 19.977], [8.915, 1.296, 20.093], [5.321, 2.863, 23.855], [8.523, 5.006, 18.271], [3.574, 2.819, 21.895], [1.858, 1.536, 19.692], [7.112, 2.357, 19.908], [8.823, 5.673, 23.908], [4.309, 2.164, 17.821], [10.217, 6.393, 18.622], [2.138, 7.019, 19.287], [5.443, 1.323, 20.198], [10.574, 8.076, 21.894], [7.075, 8.074, 21.89], [6.935, 8.064, 19.709], [10.576, 6.823, 23.479], [5.325, 5.671, 23.896], [5.129, 7.558, 18.54], [10.576, 2.826, 21.894], [8.955, 3.942, 20.052], [3.576, 6.818, 23.47], [3.575, 8.07, 21.886], [10.577, 1.569, 23.475], [7.077, 0.102, 22.083], [7.076, 1.567, 23.479], [3.913, 2.429, 19.884], [7.037, 1.847, 15.381], [8.826, 0.42, 23.901], [1.825, 9.484, 22.372], [3.576, 1.568, 23.479], [10.728, 8.025, 19.717], [5.188, 4.326, 15.854], [8.825, 8.115, 23.847], [3.688, 8.406, 19.659], [5.324, 8.113, 23.844], [8.827, 2.861, 23.849], [5.325, 4.23, 22.376], [7.076, 5.349, 22.085], [8.826, 4.236, 22.379], [6.689, 9.445, 15.039], [9.076, 7.913, 14.581], [7.622, 6.331, 19.315], [1.827, 8.113, 23.845], [5.326, 9.484, 22.373], [5.101, 3.922, 20.305], [8.75, -0.012, 18.426], [1.827, 5.672, 23.903], [10.305, 1.385, 17.973], [7.07, 2.822, 21.898], [7.722, 4.375, 16.345], [10.428, 3.942, 17.745], [3.548, 4.788, 15.368], [4.025, 1.296, 15.456], [8.438, 9.501, 14.873], [6.62, 6.837, 16.019], [10.52, 6.892, 14.707], [1.39, 2.6, 15.488], [1.73, 0.02, 18.764], [1.332, 7.571, 15.638], [10.178, 5.346, 15.405], [7.318, 1.41, 18.062], [3.358, 3.567, 13.922], [2.516, 4.807, 16.805], [6.855, 3.835, 18.572], [3.353, 6.269, 14.54], [9.103, 10.224, 16.349], [10.55, 3.744, 15.904], [6.609, 5.316, 15.248], [2.745, 2.02, 14.497], [5.726, 0.529, 15.057], [0.619, 10.092, 14.566]]}, "run_times": ["melt and quench of 2 cells with the learned potential PET-MAD, 64 runs (165 atoms): 2,256 to 6,742 s each on 4 vCPUs (AMD EPYC, Intel Xeon).", "r²SCAN relaxation, 128 runs (165 atoms): 96 to 715 s each on 16 vCPUs (AMD EPYC, Intel Xeon).", "HSE06 single point, 4 runs (165 atoms): 383 to 537 s each on 16 vCPUs (AMD EPYC)."]}